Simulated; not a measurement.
{"formula": "GaAs", "space_group": "F-43m", "property": "a dopant's or impurity's charge states, levels and formation energy", "of": {"defect": "Te on As's site"}, "series": ["Guests on As's site in GaAs (F-43m)", "Te on As's site in different crystals"], "results": {"r²SCAN": {"method": {"name": "r²SCAN supercell at one k-point, searched from several starting structures in PBEsol, corrected for its size, and set against HSE06's band edges, with the energies of the states that are stable or nearly so from a larger supercell of 128 atoms at four k-points", "program": "VASP 6.6.1 for the supercells and the alignment of the band edges, and our DFT code for the host's permittivities, gap in HSE06 and competing phases, with our own scripts for the search, the relaxations and the size correction", "known_error": "As it's run here, 16 levels of single donors were 0.12 eV from measured ones on average, or 39% of their mean depth. It gave no value for 4 more, which may be the harder ones. The tests of the method as it's run here weren't blind: the calculation, and our rules for which values count, were refined after results on those cases had been seen, though nothing was fitted to them. With earlier builds and no larger supercell, a blind test missed our pass mark on 20 donors, whose depths were 0.15 eV from measured ones on average (75% of the mean depth). Formation energies were checked only for 8 interstitial 3d metals in Si, and were 0.43 eV (16%) from measured ones on average, and mostly too low.", "formation_energies": "They are VASP's, all lowered by 0.01 eV, which is our DFT code's difference from it on single points at a charge of +1, each with its own elements. That is because VASP's PAW files here are lighter."}, "values": {"host_band_gap_in_HSE06_eV": 1.36, "stable_charges": [1, 0], "transition_levels": [{"charges": "+1/0", "rests_on": "a hydrogen-like model with r²SCAN's band mass", "above_valence_band_eV": 1.35, "below_conduction_band_eV": 0.01, "kind": "shallow donor"}], "formation_energy_with_fermi_level_at_valence_band_top_eV": {"+1": -0.21, "0": 1.14}, "formation_energy_with_fermi_level_in_mid_gap_eV": 0.46, "growth_for_these_energies": {"favours_the_defect": "most", "chemical_potentials_from_elements_at_0_K_eV": {"Te": -0.89, "As": -0.9}, "in_equilibrium_with": ["solid GaTe from the Materials Project"]}}, "bader_charges": {"method": "Bader's partition of r²SCAN's density in our DFT code, on VASP's structures and spins, in units of e. They are usually much smaller than formal charges.", "by_the_cell's_charge": {"+1": {"guest": -0.55, "atom_that_it_replaces": -0.77, "nearest_neighbours": [{"element": "Ga", "count": 4, "mean_charge": 0.76, "in_the_perfect_crystal": 0.77}]}}}, "second_code": {"method": "Our DFT code repeated the stable states in r²SCAN as single points on VASP's structures and spins, with its own PAW files and its own energies of the elements. It then searched each for a lower electronic state, with the spin free and the atoms held. The structures, the band edges, any change in a larger supercell and any hydrogen-like estimate are taken from the first calculation, so those aren't checked.", "formation_energy_from_the_elements_in_mid_gap": {"VASP_eV": 0.48, "dft_eV": 0.48, "difference_as_percent": -1.4}, "search_by_charge": {"+1": "It found no state more than 0.05 eV lower."}}}, "HSE06": {"method": {"name": "HSE06 supercell at one k-point, with the atoms relaxed from where r²SCAN left them after a search in PBEsol, and corrected for its size, with r²SCAN's changes of energy in a larger supercell of 128 atoms at four k-points", "program": "Our DFT code, after the semilocal runs in VASP 6.6.1, with our own scripts for the search, the relaxations and the size correction", "known_error": "As it's run here, 19 levels of single donors were 0.10 eV from measured ones on average, or 32% of their mean depth. It gave no value for 1 more, which may be the harder ones. The tests of the method as it's run here weren't blind: the calculation, and our rules for which values count, were refined after results on those cases had been seen, though nothing was fitted to them. With an earlier build of VASP, no larger supercell and the atoms held, a blind test missed our pass mark on 20 donors, whose depths were 0.13 eV from measured ones on average (59% of the mean depth)."}, "values": {"host_band_gap_eV": 1.36, "stable_charges": [1, 0], "transition_levels": [{"charges": "+1/0", "rests_on": "a hydrogen-like model with r²SCAN's band mass", "above_valence_band_eV": 1.36, "below_conduction_band_eV": 0.0, "kind": "shallow donor"}]}}, "DD-RSH-CAM": {"method": {"name": "DD-RSH-CAM supercell at one k-point, with the atoms relaxed from where r²SCAN left them after a search in PBEsol, and corrected for its size, with r²SCAN's changes of energy in a larger supercell of 128 atoms at four k-points", "program": "Our DFT code, after the semilocal runs in VASP 6.6.1, with our own scripts for the search, the relaxations and the size correction", "known_error": "As it's run here, 20 levels of single donors were 0.15 eV from measured ones on average, or 50% of their mean depth, and mostly too deep. The tests of the method as it's run here weren't blind: the calculation, and our rules for which values count, were refined after results on those cases had been seen, though nothing was fitted to them. With an earlier build of VASP, no larger supercell and the atoms held, a blind test missed our pass mark on 17 donors, whose depths were 0.19 eV from measured ones on average (79% of the mean depth)."}, "values": {"host_band_gap_eV": 1.57, "stable_charges": [1, 0], "transition_levels": [{"charges": "+1/0", "rests_on": "a hydrogen-like model with r²SCAN's band mass", "above_valence_band_eV": 1.57, "below_conduction_band_eV": 0.0, "kind": "shallow donor"}]}}}, "agreement": "The functionals r²SCAN, HSE06 and DD-RSH-CAM agree that this defect can turn positive (a donor level), and that it is stable at a charge of +1 and 0. A level counts here however deep it is, and needn't dope the crystal. The one level that can be compared is (+1/0): r²SCAN, HSE06 and DD-RSH-CAM make it shallow by the same hydrogen-like model, and differ by 1% of the gap. These results aren't independent: the hybrids start from r²SCAN's structures and spins, or from each other's, and try no other charge, and r²SCAN takes HSE06's band edges.", "formation_energy_from_the_elements_in_mid_gap": {"about": "The guest comes from its element at 0 K, and any atom that it replaces returns to its own, so no compound limits their chemical potentials. The Fermi level is in the middle of HSE06's gap, and each method has its own lowest charge there. The elements have r²SCAN's structures and magnetic orders in each method, but for weak moments and moves worth under 0.05 eV, and any change that r²SCAN found in a larger supercell is added in each. Unless it's noted otherwise, the r²SCAN and rev-vdW-DF2 values are VASP's, shifted by our DFT code's difference from it on single points in r²SCAN. The HSE06 value comes from the same code and supercells as its levels, with no dispersion forces. The rev-vdW-DF2 value comes from single points in VASP on r²SCAN's structures and spins, at each charge within 0.5 eV of the lowest in r²SCAN. HSE06's and rev-vdW-DF2's formation energies haven't been checked against measurements.", "r²SCAN": {"program": "VASP, shifted towards our DFT code", "charge": 1, "energy_eV": 0.48}, "HSE06": {"program": "our DFT code", "charge": 1, "energy_eV": 0.39, "by_charge_with_fermi_level_at_valence_band_top_eV": {"+1": -0.29}}, "rev-vdW-DF2": {"program": "VASP, shifted towards our DFT code", "charge": 1, "energy_eV": 0.56}, "agreement": {"on_the_sign": "they agree", "spread_eV": 0.17, "spread_as_percent_of_the_mean_size": 36}}, "explaining_quantities": {"about": "These are for the first supercell, and the charges that came out stable, except those whose energy is only an estimate. Each functional relaxes from the last one's structure, and stops once it's predicted to gain under 8 meV more (16 in r²SCAN, after its first step), so distances may be a few hundredths of an Å off its own minimum, or still the last one's. One k-point can split bonds that should be equal, by as much as 6% for a soft centre in a narrow gap, and so a splitting of that size doesn't show a real distortion. A guest's move off its site may be false too. Orbitals are Kohn–Sham ones at the supercell's one k-point, which misses the band edges, and count from that functional's own valence-band top with no correction for the cell's charge, so they aren't transition levels. The nearest atoms needn't all be bonded.", "host_band_edges_on_r²SCAN's_structure_with_the_mean_potentials_aligned": {"r²SCAN": {"valence_band_top_eV": 0.0, "conduction_band_bottom_eV": 0.93}, "HSE06": {"valence_band_top_eV": -0.17, "conduction_band_bottom_eV": 1.19}}, "host_static_permittivity_in_r²SCAN_principal_values": [13.6, 13.6, 13.6], "r²SCAN": {"moments_and_shares": "within VASP's atomic spheres", "nearest_atoms_of_the_replaced_atom_Å": {"Ga": [2.45, 2.45, 2.45, 2.45]}, "by_charge": {"+1": {"no_atom_moved_in_this_functional": true, "nearest_atoms_Å": {"Ga": [2.66, 2.66, 2.67, 2.67]}, "guest_off_its_site_Å": 0.02, "largest_move_of_a_host_atom_Å": 0.23, "the_cell's_moment_μB": 0, "highest_filled_orbital": {"eV": -0.19, "percent_on_the_guest": 2}, "lowest_empty_orbital": {"eV": 1.79, "percent_on_the_guest": 2}}}}, "HSE06": {"moments_and_shares": "Hirshfeld's and Voronoi's, in our DFT code", "nearest_atoms_of_the_replaced_atom_Å": {"Ga": [2.45, 2.45, 2.45, 2.45]}, "by_charge": {"+1": {"no_atom_moved_in_this_functional": true, "nearest_atoms_Å": {"Ga": [2.66, 2.66, 2.67, 2.67]}, "guest_off_its_site_Å": 0.02, "largest_move_of_a_host_atom_Å": 0.23, "the_cell's_moment_μB": 0, "highest_filled_orbital": {"eV": -0.26, "percent_on_the_guest": 2}, "lowest_empty_orbital": {"eV": 2.24, "percent_on_the_guest": 3}}}}, "DD-RSH-CAM": {"moments_and_shares": "Hirshfeld's and Voronoi's, in our DFT code", "nearest_atoms_of_the_replaced_atom_Å": {"Ga": [2.45, 2.45, 2.45, 2.45]}, "by_charge": {"+1": {"no_atom_moved_in_this_functional": true, "nearest_atoms_Å": {"Ga": [2.66, 2.66, 2.67, 2.67]}, "guest_off_its_site_Å": 0.02, "largest_move_of_a_host_atom_Å": 0.23, "the_cell's_moment_μB": 0, "highest_filled_orbital": {"eV": -0.24, "percent_on_the_guest": 2}, "lowest_empty_orbital": {"eV": 2.3, "percent_on_the_guest": 4}}}}}, "structure": {"host": {"relaxed_in": "r²SCAN", "relaxed_by": "our DFT code", "cell": {"a": 5.668}, "sites": [["Ga", "4a", 0, 0, 0], ["As", "4c", 0.25, 0.25, 0.25]], "starting_structure": "a measured one from the Crystallography Open Database"}, "defect_in_r²SCAN": {"supercell_vectors_Å": [[-8.502, 0.0, 8.502], [0.0, 8.502, 8.502], [-8.502, 8.502, 0.0]], "the_16_nearest_atoms_from_the_guest_by_charge_Å": {"+1": [["Ga", 1.55, -1.51, 1.55], ["Ga", -1.55, -1.52, -1.55], ["Ga", 1.53, 1.56, -1.53], ["Ga", -1.53, 1.56, 1.53], ["As", 0.02, -2.83, -2.85], ["As", -2.85, -2.83, 0.01], ["As", 2.86, -2.83, -0.01], ["As", -0.01, -2.83, 2.86], ["As", -2.85, 0.01, 2.86], ["As", 2.85, 0.01, -2.85], ["As", -2.85, 0.05, -2.86], ["As", 2.86, 0.05, 2.86], ["As", 2.85, 2.88, 0.03], ["As", -2.85, 2.88, -0.02], ["As", 0.03, 2.88, 2.86], ["As", -0.02, 2.88, -2.85]]}}}, "notes": {"on all the methods": ["Charges from +1 to −1 were calculated, in a supercell of 54 atoms whose images lie 12.0 Å apart. There, at one mean-value k-point, away from Γ, VASP relaxed 16 defect structures with PBEsol, and then, with r²SCAN, the best at each charge that the defect held. A relaxation stops, often at its first step in the second functional, once it is predicted to gain under 4 meV more in the first or 8 meV in the second (16 after its first step), and that gain is counted. One that runs out of steps may have up to 50 meV left. The size correction (after Kumagai and Oba) uses a static permittivity of 13.6. Of the structures in PBEsol, 4 began from random distortions, at a charge of +1. Where PBEsol left other forms near the best there, the lowest few were relaxed in r²SCAN too. Last, one in PBEsol began from the best structure of a nearby charge. That stage found no clearly lower state that is counted.", "At a charge of +1, it has 4 Ga at 2.67 Å, where As had 4 Ga at 2.45 Å.", "Only the nearest neighbours are listed, so longer bonds may be left out.", "Every value leaves out spin–orbit coupling, which in r²SCAN narrows the host's gap by 0.11 eV (11%).", "The host was relaxed with its symmetry kept. On a coarser k-mesh that both codes took, VASP's gap with the supercell's PAW files differs from our DFT code's in HSE06 by −0.016 eV (−1.2%), and in DD-RSH-CAM by −0.075 eV (−4.7%). The conduction-band bottom is set by our DFT code's gap, so depths below it from VASP's cells would change by as much against VASP's own.", "DD-RSH-CAM's share of exact exchange comes from the electronic permittivity in r²SCAN, and wasn't made self-consistent. Fitted to the screening in the random-phase approximation on r²SCAN's bands, its inverse range is 1.20 Å⁻¹.", "The search can still miss a lower structure. In 91 settled defects of a random sample, twelve further random starting structures at each charge that they held lowered the least energy at some Fermi level by over 0.1 eV in 11, in r²SCAN's first supercell. The median of those falls was 0.4 eV (17% of the gap), and the largest 1.9 eV. Counting unstable charges too, 27 of 424 states fell by over 0.1 eV. This record's values include no such further random structures.", "To scale any error here, 0.1 eV is 7.4% of this crystal's gap in HSE06. The tests and other runs of ours that the methods' notes cite mostly used earlier builds of the programs."], "on r²SCAN": ["Aligned by the mean electrostatic potential, HSE06's valence-band top lies 0.17 eV below r²SCAN's, and its conduction-band bottom 0.25 eV above r²SCAN's, whose gap is 0.93 eV with the supercell's settings. Unless it is said below, a deep level stays put while those edges move, so its depth changes by that edge's shift.", "With r²SCAN, VASP also relaxed the states that are stable or nearly so in a larger supercell, of 128 atoms whose images lie 16.0 Å apart, and corrected them likewise. That changed their energies by −0.02 eV at +1. In that cell they and the perfect crystal were last relaxed with four k-points in place of one, which by itself changed their energies by up to 0.01 eV. The results include those changes, while the structures are the first cell's. Any other charge takes the change of the nearest one that was repeated. Counting from the valence-band top, the first cell alone gave (+1/0) shallow, under 0.01 eV from the conduction-band bottom by a hydrogen-like model.", "The level (+1/0) is shallow: no deeper state of its electron was found by a search that began in PBEsol, and a hydrogen-like model with a calculated band mass of 0.072 free-electron masses binds it by under 0.01 eV.", "With the Fermi level at the valence-band top, the formation energy is 3.36 eV at a charge of −1. By these runs that charge is never stable, and in a larger cell the defect may not keep it.", "With the Fermi level less than 0.21 eV above the valence-band top its energy is below zero, so it would form until it had pushed the Fermi level back.", "The chemical potentials rest on energies at 0 K in r²SCAN, by our DFT code, of the elements, the host and any competing phases, each relaxed within its symmetry and searched for lower magnetic states in small cells. Those phases were picked from lists of known and predicted crystals by earlier calculations and learned potentials' estimates, so one may have been missed. Unmeasured cells that seem to be only the host with a little of the guest weren't counted.", "The formation energy depends only on the difference between the two chemical potentials, and other pairs may give the same."], "on HSE06": ["Our DFT code then relaxed the perfect cell and three of the defect's structures in HSE06, on the same lattice. The perfect cell's atoms hardly moved. The valence-band top is the perfect cell's highest level, moved by HSE06's step from its k-point to the true top, and the gap of 1.4 eV is HSE06's by our DFT code.", "At each structure's end our DFT code searched for a lower electronic state, with the net spin free. The atoms were held in that search, so it can miss a state that is lower only once they have moved. For the states that count it found none more than 0.03 eV lower.", "With r²SCAN, VASP also relaxed the states that are stable or nearly so in a larger supercell, of 128 atoms whose images lie 16.0 Å apart, and corrected them likewise. That changed their energies by −0.02 eV at +1. In that cell they and the perfect crystal were last relaxed with four k-points in place of one, which by itself changed their energies by up to 0.01 eV. HSE06 wasn't run in that cell, and its energies at those charges are given the same changes. Any other charge takes the change of the nearest one that was repeated.", "As the Fermi level rises through the gap, the defect's charge goes from +1 to 0. (+1/0) is shallow: no deeper state of its electron was found, and a hydrogen-like model with a calculated band mass of 0.072 free-electron masses binds it by under 0.01 eV. No negative state was found to be stable in the gap.", "Counting from the valence-band top, the study from r²SCAN's energies, in the same gap, has (+1/0) shallow, under 0.01 eV from the conduction-band bottom by a hydrogen-like model.", "The defect's own relaxation in HSE06 gained 0.00 eV at +1, 0.01 eV at 0 and 0.01 eV at −1.", "A shallow level's depth isn't the hybrid's own, since the model takes the mass and permittivity that the study in r²SCAN used."], "on DD-RSH-CAM": ["Our DFT code then relaxed the perfect cell and three of the defect's structures in DD-RSH-CAM, on the same lattice. The perfect cell's atoms hardly moved. The valence-band top is the perfect cell's highest level, moved by DD-RSH-CAM's step from its k-point to the true top, and the gap of 1.6 eV is DD-RSH-CAM's by our DFT code. DD-RSH-CAM's share of exact exchange falls from 100% at short range to 9% at long range, which is the inverse of the crystal's electronic permittivity, and is half way between at 0.4 Å.", "At each structure's end our DFT code searched for a lower electronic state, with the net spin free. The atoms were held in that search, so it can miss a state that is lower only once they have moved. For the states that count it found none more than 0.03 eV lower.", "With r²SCAN, VASP also relaxed the states that are stable or nearly so in a larger supercell, of 128 atoms whose images lie 16.0 Å apart, and corrected them likewise. That changed their energies by −0.02 eV at +1. In that cell they and the perfect crystal were last relaxed with four k-points in place of one, which by itself changed their energies by up to 0.01 eV. DD-RSH-CAM wasn't run in that cell, and its energies at those charges are given the same changes. Any other charge takes the change of the nearest one that was repeated.", "As the Fermi level rises through the gap, the defect's charge goes from +1 to 0. (+1/0) is shallow: no deeper state of its electron was found, and a hydrogen-like model with a calculated band mass of 0.072 free-electron masses binds it by under 0.01 eV. No negative state was found to be stable in the gap (though the crossing (+1/−1) lies only 0.29 eV inside the conduction band).", "Counting from the valence-band top, the study from r²SCAN's energies, in HSE06's gap of 1.4 eV, has (+1/0) shallow, under 0.01 eV from the conduction-band bottom by a hydrogen-like model.", "At a charge of −1 it can rearrange, but the best such structure that was found misses being stable by 0.59 eV where it comes nearest: it has 3 Ga at 2.66 Å, where As had 4 Ga at 2.45 Å (of which 1 Ga is now 3.53 Å away), and lies 0.4 Å off the site, and one Ga atom has moved 1.5 Å away from the defect's site.", "The defect's own relaxation in DD-RSH-CAM gained 0.00 eV at +1, 0.01 eV at 0 and 0.02 eV at −1.", "A shallow level's depth isn't the hybrid's own, since the model takes the mass and permittivity that the study in r²SCAN used."]}, "run_times": ["HSE06 single point, with a search for lower states, in our DFT code (54 atoms): 153 s on 8 vCPUs (AMD EPYC).", "HSE06 relaxation, with a search for lower states, in our DFT code (54 atoms): 97 s on 8 vCPUs (AMD EPYC).", "HSE06 band edges of the host in our DFT code (2 atoms): 4 s on 16 vCPUs (AMD EPYC).", "HSE06 relaxation, with a search for lower states, in our DFT code, 3 runs (54 atoms): 11 to 21 s each on one H200.", "DD-RSH-CAM single point, with a search for lower states, in our DFT code (54 atoms): 197 s on 8 vCPUs (AMD EPYC).", "DD-RSH-CAM relaxation, with a search for lower states, in our DFT code (54 atoms): 93 s on 8 vCPUs (AMD EPYC).", "DD-RSH-CAM band edges of the host in our DFT code (2 atoms): 6 s on 16 vCPUs (AMD EPYC).", "DD-RSH-CAM relaxation, with a search for lower states, in our DFT code, 3 runs (54 atoms): 16 to 33 s each on one H200.", "HSE06 single point of a reference in our DFT code, 2 runs (2 to 3 atoms): 22 to 28 s each on 8 vCPUs (AMD EPYC).", "r²SCAN single point, with a search for lower states, in our DFT code, 2 runs (54 atoms): 32 to 74 s each on 8 vCPUs (AMD EPYC, Intel Xeon).", "r²SCAN single point of a reference in our DFT code, 2 runs (2 to 3 atoms): 5 to 6 s each on 8 vCPUs (AMD EPYC)."]}